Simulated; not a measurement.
{"formula": "CeInTe2", "space_group": "R-3m", "property": "refractive index and optical absorption", "method": {"name": "r²SCAN+rVV10 by independent particles, moved to HSE06's gap, without excitons, local fields, phonons or spin–orbit coupling", "program": "dft", "known_error": "We have no test on magnets, and in our tests on 54 other crystals with direct gaps over 1.2 eV, it missed the refractive index measured below the gap by 3% on average."}, "notes": ["In a magnet one shift for all transitions is crude, and those within an ion's own shell, which colour many such crystals, are missing. If p, d or f levels of Te form a band edge, spin–orbit coupling mixes them, which can brighten a weak or forbidden transition, though not one that parity forbids, and can shrink the spread between polarisations. r²SCAN+rVV10 misplaces the f levels of Ce, so the transitions from or to them are unreliable.", "Spin–orbit coupling, which is left out, splits a partly filled f shell, and may change the gap and this spectrum markedly.", "The onsets share the error of HSE06's gap. We have no test on such magnets, and in our tests on 44 magnetic insulators of 3d metals HSE06 missed the measured gap by 0.7 eV on average.", "The remaining notes are on the crystal's structure and ground state.", "r²SCAN leaves the 4f electron of trivalent Ce at the Fermi level, which can make an insulator a metal. A partly filled 4f shell has several states in r²SCAN, and a calculation can end in one that is up to 0.1 eV per atom above the lowest.", "Beside the open 4f shell of trivalent Ce, Eu or Yb, the gap in r²SCAN+rVV10 usually opens at the 4f levels, and was 4 to 8 times too narrow in our tests on five oxides.", "r²SCAN+rVV10 can choose the wrong magnetic order, or give one to a crystal that really has none."], "caution": "Some of these results are doubtful; see the notes after them.", "structure": {"cell": {"a": 4.544, "c": 24.043}, "sites": [["Ce", "3a", 0, 0, 0], ["In", "3b", 0, 0, 0.5], ["Te", "6c", 0, 0, 0.257]], "relaxed_in": "r²SCAN+rVV10", "starting_structure": "a calculated one from the Alexandria database"}, "values": {"refractive_index_at_long_wavelengths": 3.31, "electronic_permittivity": 10.9, "refractive_index_at_589_nm": 3.94, "refractive_index_at_589_nm_by_polarisation": {"across c": 3.88, "along c": 4.05}, "birefringence_at_long_wavelengths": 0.073, "birefringence_at_589_nm": 0.18, "abbe_number": null, "onset_of_direct_absorption_at_1_per_μm_eV": 0.92, "onset_above_band_gap_eV": 0.31, "onset_of_direct_absorption_at_10_per_μm_eV": 2.11, "direct_absorption_at_589_nm_per_μm": 10, "efficiency_of_an_ideal_solar_cell_0.5_μm_thick_by_direct_absorption_percent": 15.1}, "ground_state": {"method": "r²SCAN+rVV10", "program": "dft", "energy_above_hull_meV_per_atom": 57, "magnetic_order": "antiferromagnetic"}, "notes_on_the_results": {"notes": ["Every transition is moved down by 0.07 eV, which makes the least direct gap 0.61 eV, as in HSE06. That is also its band gap.", "The transition across r²SCAN+rVV10's least direct gap is forbidden or nearly so: its Kane energy 2|p|²/m is under 0.01 eV. The first transition at that point whose mean Kane energy is 1 eV or more lies 1.90 eV higher.", "Direct absorption that is under 1 per μm, but can still matter in a thick piece, begins at the least direct gap of 0.61 eV.", "Some polarisation reaches 1 per μm at 0.89 eV, and at 1.19 eV all of them do, a spread of 0.30 eV. By axis, it is first reached at 0.90 eV across c and 1.19 eV along c. In between, the strongest absorption falls back to 1.8 per μm, at 1.14 eV.", "Up to 8 eV, the mean ε₂, smoothed by 0.1 eV, has peaks of 21 at 3.2 eV and 2.8 at 7.4 eV.", "Light of 589 nm lies above the direct gap, so the index there is the real part of a complex one, which we haven't tested and which can change fast with the wavelength. The mean index rises by 0.2771 from 656 to 486 nm, for an Abbe number of 10.6, which doesn't count, since the crystal absorbs at or near those wavelengths.", "Sunlight (AM1.5G) offers 61.9 mA/cm² above the band gap of 0.61 eV, of which a film 500 nm thick on a mirror, with no reflection at its front, absorbs 49.1. With only the radiative loss of a perfect absorber with that gap, a film's efficiency would be 15.1%.", "The order of its spins splits polarisations that the given structure makes alike, so the spread of the onsets is unsure, and the birefringence may owe something to that order."]}, "run_times": {"this_property": ["HSE06 single point with band energies, 2 runs (8 atoms, 30 k-points, bands at 7 k-points, spin-polarised): 4.9 to 8.0 min each on 16 vCPUs (Intel Xeon).", "PBEsol+U single point, 2 runs (8 atoms, 12 k-points, spin-polarised): 14 to 25 s each on 4 vCPUs (Intel Xeon).", "PBEsol+U search for the lowest filling of the orbitals (8 atoms, 12 k-points, spin-polarised, light settings): 39 s on 4 vCPUs (Intel Xeon).", "r²SCAN+rVV10 single point with independent-particle optics, 2 runs (8 atoms, 128 k-points, spin-polarised): 25 s (1 k-point for the optics, 39 empty bands) and 5.3 min (74 empty bands, k·p interpolation between the k-points) on 16 vCPUs (AMD EPYC).", "Together these used 5.1 vCPU-hours."]}}